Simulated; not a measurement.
{"formula": "PbF2", "space_group": "Pnma", "property": "electronic permittivity and Born charges", "method": {"name": "HSE06 perturbation theory, with the ions held, on the structure from r²SCAN", "program": "dft", "known_error": "In our tests of HSE06 on 19 crystals without moments, the electronic permittivity was typically 2% from the measured one, and at worst 35% too low."}, "notes": ["The indices and the reflectance, at normal incidence, hold well below the gap and above the vibrations, and the polarisability is by Clausius and Mossotti's relation. A single permittivity is a mean over directions, and the single index and the reflectance follow from the mean electronic permittivity. The principal indices are listed lowest first, and the birefringence is their spread.", "Tensors have x along a and y in the plane of a and b, and a Born tensor is that of the atom at its site's listed position, with a row for each direction of the field. An element's sites are numbered in the structure's order.", "The structure's stability wasn't tested in HSE06.", "The values leave out spin–orbit coupling.", "The remaining notes are on the crystal's structure and ground state.", "Without spin–orbit coupling, the gap in r²SCAN of a halide of Tl or Pb is typically about 10% too narrow.", "With spin–orbit coupling a gap in r²SCAN is usually too narrow, so it needn't be nearer the real one than the gap without."], "structure": {"cell": {"a": 6.419, "b": 3.884, "c": 7.683}, "sites": [["Pb", "4c", 0.2445, 0.25, 0.1043], ["F", "4c", 0.0271, 0.25, 0.8482], ["F", "4c", 0.1406, 0.25, 0.4362]], "relaxed_in": "r²SCAN", "starting_structure": "a measured one from the Crystallography Open Database"}, "values": {"electronic_permittivity": 3.28, "refractive_index": 1.81, "principal_refractive_indices": [1.791, 1.819, 1.822], "birefringence": 0.031, "reflectance_below_the_gap": 0.083, "electronic_polarisability_Å3_per_formula_unit": 4.94, "electronic_permittivity_tensor": [[3.31, 0, 0], [0, 3.32, 0], [0, 0, 3.21]], "born_charges_e": [{"site": "Pb", "mean": 3.23, "tensor": [[3.24, 0, -0.02], [0, 3.32, 0], [-0.04, 0, 3.14]]}, {"site": "F1", "mean": -1.61, "tensor": [[-1.7, 0, -0.24], [0, -1.63, 0], [-0.15, 0, -1.5]]}, {"site": "F2", "mean": -1.62, "tensor": [[-1.54, 0, -0.29], [0, -1.69, 0], [-0.19, 0, -1.64]]}]}, "measured": ["Measured on PbF2 (fluorite, Fm-3m): electronic permittivity 2.9 (approximate value).", "Measured on PbF2 (phase not stated): electronic permittivity 3.08.", "Measured: refractive index 1.83 (orthorhombic, powder, average index).", "Measured: refractive index 1.847 (9-coordinated Pb, at 589 nm, mean over crystal directions if anisotropic)."], "ground_state": {"method": "r²SCAN", "program": "dft", "energy_above_hull_meV_per_atom": 0, "magnetic_order": "none"}, "run_times": {"this_property": ["HSE06 single point (12 atoms, 16 k-points): 14 s on 16 vCPUs (Intel Xeon).", "HSE06 DFPT permittivity and Born charges with their ground state (12 atoms, 16 k-points, further k-points of its own for the field's response): 23 s on 16 vCPUs (AMD EPYC).", "Together these used 9.9 vCPU-minutes."]}}